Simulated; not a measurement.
{"formula": "Sc6Ni2Sb", "space_group": "Immm", "property": "electric field gradients and quadrupole couplings", "method": {"name": "r²SCAN", "program": "our DFT code", "known_error": "In our tests on 74 crystals, none a known magnet or with a U, 83 quadrupole couplings lay typically 10% from the measured ones, but small ones can be far off, and in four salts with nearly degenerate d orbitals Fe's Mössbauer splittings were mostly 1.6 to 3 times too large."}, "notes": ["The gradients are for atoms at rest. Vzz is the tensor's principal value of largest size. A coupling is the size of eQVzz/h, for the isotope's tabulated quadrupole moment Q (Stone, IAEA, INDC(NDS)-0833, 2021). A site's number counts its element's sites in the structure's order.", "Spin–orbit coupling is left out, which can move the gradients at and beside Sb. In our tests it moved some heavy elements' by next to nothing, and Bi's in Bi₂Se₃ by over half.", "The gradients are those of the magnetic state, whose order, uneven filling of the orbitals or slight distortion can give a site a gradient or an asymmetry that the structure's symmetry forbids. Where it makes a site's atoms differ, the largest is given. An NQR line leaves out the hyperfine field of that order, which would split it."], "caution": "Some of these results are doubtful; see the notes after them.", "values": {"sites": {"Sc1": {"Vzz_1e21_V_per_m2": -1.74, "asymmetry": 0.21, "isotope": "45Sc", "quadrupole_coupling_size_MHz": 9.25, "highest_NQR_line_MHz": 1.97}, "Sc2": {"Vzz_1e21_V_per_m2": 0.46, "asymmetry": 0.63, "isotope": "45Sc", "quadrupole_coupling_size_MHz": 2.45, "highest_NQR_line_MHz": 0.503}, "Sc3": {"Vzz_1e21_V_per_m2": -5.02, "asymmetry": 0.87, "isotope": "45Sc", "quadrupole_coupling_size_MHz": 26.7, "highest_NQR_line_MHz": 5.26}, "Ni1": {"Vzz_1e21_V_per_m2": 8.12, "asymmetry": 0.89, "isotope": "61Ni", "quadrupole_coupling_size_MHz": 31.8, "highest_NQR_line_MHz": 17.9}, "Ni2": {"Vzz_1e21_V_per_m2": -5.18, "asymmetry": 0.8, "isotope": "61Ni", "quadrupole_coupling_size_MHz": 20.3, "highest_NQR_line_MHz": 11.2}, "Sb1": {"Vzz_1e21_V_per_m2": 5.93, "asymmetry": 0.76, "Vzz_axis": "along b", "isotope": "121Sb", "quadrupole_coupling_size_MHz": 77.9, "highest_NQR_line_MHz": 21.4}, "Sb2": {"Vzz_1e21_V_per_m2": -5.92, "asymmetry": 0.41, "Vzz_axis": "along c", "isotope": "121Sb", "quadrupole_coupling_size_MHz": 77.7, "highest_NQR_line_MHz": 22.6}}}, "structure": {"cell": {"a": 8.753, "b": 8.961, "c": 9.444}, "sites": [["Sc", "8l", 0, 0.2867, 0.2293], ["Sc", "8m", 0.1946, 0, 0.1748], ["Sc", "8n", 0.2966, 0.3173, 0], ["Ni", "4g", 0, 0.1464, 0], ["Ni", "4i", 0, 0, 0.37], ["Sb", "2b", 0, 0.5, 0.5], ["Sb", "2d", 0.5, 0, 0.5]], "relaxed_in": "r²SCAN", "starting_structure": "a calculated one from the Alexandria database"}, "ground_state": {"method": "r²SCAN", "program": "our DFT code", "energy_above_hull_meV_per_atom": 50, "magnetic_order": "ferromagnetic"}, "notes_on_the_results": {"notes": ["By Löwdin's projections, Sb1's p orbital along the axis of Vzz holds 1.35 electrons, and the two across it 1.40 each on average; Sb2's p orbital along the axis of Vzz holds 1.38 electrons, and the two across it 1.32 each on average. These counts move charge from anions to cations, so they compare only between sites with like neighbours, and to about 0.03 electron. In our tests an imbalance of under 0.2 electron followed the gradient poorly.", "The gradient at Ni1 and Ni2 is less sure than the known error says. In our repeats of gradients over 0.3 × 10²¹ V/m² that passed our other checks, our DFT code's and VASP's sizes differed by over a quarter at 17 of 48 sites of Ni and 12 of 44 of Ir, against 4% of all others.", "At Sc1, Sc2, Sc3, Ni1 and Ni2, a coarser mesh of k-points may change the gradient by up to a quarter, or by 0.04 × 10²¹ V/m² where it is small.", "Where the asymmetry is near 1, Vzz's sign and axis say little.", "The remaining notes are on the crystal's structure and ground state.", "DFT often gives a metal weak moments that the real one lacks, so this one's may not be real."]}, "run_times": {"this_property": ["Our DFT code, r²SCAN single point with electric field gradients, 2 runs (18 atoms, spin-polarised): 1.9 min (256 k-points) and 2.4 min (500 k-points) on 16 vCPUs (Intel Xeon).", "Our DFT code, r²SCAN single point (18 atoms, 256 k-points, spin-polarised): 2.4 min on 16 vCPUs (Intel Xeon).", "Together these used 1.8 vCPU-hours."]}}